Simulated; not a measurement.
{"formula": "V3W3Sn2", "space_group": "R32", "property": "Mössbauer parameters", "of": {"nucleus": "119Sn"}, "method": {"name": "r²SCAN", "program": "dft", "known_error": "In our tests its isomer shifts missed 27 measured ones by 0.12 mm/s on average, and its splittings were typically a quarter off, and too large for tin(II)."}, "notes": ["The parameters are for atoms at rest. Velocities are for the γ ray of 23.87 keV. The splitting has the sign of eQVzz, for the excited level's tabulated quadrupole moment Q of −132 mb (Stone, IAEA, INDC(NDS)-0833, 2021).", "The isomer shift is against CaSnO₃ or SnO₂, from the density at the nucleus by a straight line that is fitted to the measured shifts of 27 sites. How well it ranks similar crystals hasn't been tested.", "Spin–orbit coupling is left out, which can move the gradients at and beside W and Sn. In our tests it moved some heavy elements' by next to nothing, and Bi's in Bi₂Se₃ by over half.", "The remaining notes are on the crystal's structure and ground state.", "r²SCAN puts grey tin, the reference for Sn, about 0.1 eV per atom too far below white tin, the metal (against the real difference in Mehl et al., arXiv:2010.07168). So a metal's formation energy can be about 0.1 eV too high for each Sn atom, as our fit to measured intermetallics also finds, with a wide scatter. That changes its energy above the hull only where elemental Sn is a competing phase."], "structure": {"cell": {"a": 7.115, "c": 8.628}, "sites": [["V", "9d", 0.2625, 0, 0], ["W", "9e", 0.7583, 0, 0.5], ["Sn", "6c", 0, 0, 0.2343]], "relaxed_in": "r²SCAN", "starting_structure": "a guess, made by putting other elements into a structure that a learned potential had relaxed, and scaling its cell"}, "values": {"sites": {"Sn": {"isomer_shift_mm_per_s": 1.27, "quadrupole_splitting_mm_per_s": -0.11, "Vzz_1e21_V_per_m2": 1.37, "asymmetry": 0, "Vzz_axis": "along c"}}}, "ground_state": {"method": "r²SCAN", "program": "dft", "energy_above_hull_meV_per_atom": 145, "magnetic_order": "none"}, "notes_on_the_results": {"notes": ["By Löwdin's projections, Sn's valence shell holds 1.26 s and 3.20 p electrons, of which the p orbital along the axis of Vzz holds 1.06 electrons, and the two across it 1.07 each on average. These counts move charge from anions to cations, so they compare only between sites with like neighbours, and to about 0.03 electron. In our tests an imbalance of under 0.2 electron followed the gradient poorly. In a few test crystals an s electron was worth about +3.6 mm/s of shift, and a p electron −0.4."]}, "run_times": {"this_property": ["r²SCAN single point with electric field gradients (8 atoms, 3,456 k-points): 28 s on 16 vCPUs (AMD EPYC).", "r²SCAN single point with electric field gradients (8 atoms, 1,458 k-points): 49 s on 4 vCPUs (AMD EPYC).", "r²SCAN single point (8 atoms, 686 k-points): 39 s on 4 vCPUs (AMD EPYC).", "Together these used 13 vCPU-minutes."]}}